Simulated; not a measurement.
{"formula": "BaLaMnS4", "space_group": "Cmcm", "property": "Bader charges", "method": {"name": "r²SCAN, with Bader's analysis of the density", "program": "our DFT code", "known_error": "In our tests on over 100 crystals, our DFT code's and VASP's mean charges of an element differed by 0.01 e in the median, and by about 0.3 e at most, in perchlorates, where our DFT code's match a calculation with all the electrons."}, "notes": ["Sites are numbered by element in the order of the structure's list, and are given only where an element's atoms differ by 0.05 e or more.", "A Bader charge is not an oxidation state: in a salt it's usually smaller, and in an alloy it also counts how the atoms share the space.", "Our own script averages the atoms' charges, and gives any maximum of the density on a bond between two like atoms of a non-metal or metalloid to those atoms.", "Electrons between the atoms, as in an electride, count as an atom's unless the density has a maximum there.", "The remaining notes are on the crystal's structure and ground state.", "Without a U, r²SCAN can turn an insulating sulfide or selenide with moments into a metal, as r²SCAN did GaV₄S₈ in our tests, though most such metals had no gap in HSE06 either.", "r²SCAN can give a metal moments that are too large, or that the real one lacks, and can choose the wrong order."], "values": {"mean_charges_e": {"Ba": 1.48, "La": 1.98, "Mn": 1.33, "S": -1.2}, "charges_of_unlike_sites_e": {"S1": -1.3, "S2": -1.21, "S3": -1.14}, "mean_basin_volumes_Å3": {"Ba": 25.0, "La": 22.4, "Mn": 9.5, "S": 27.3}}, "structure": {"cell": {"a": 6.584, "b": 15.233, "c": 6.623}, "sites": [["Ba", "4c", 0, 0.1067, 0.25], ["La", "4c", 0, 0.3829, 0.25], ["Mn", "4c", 0, 0.7529, 0.25], ["S", "4c", 0, 0.5715, 0.25], ["S", "4c", 0, 0.9097, 0.25], ["S", "8d", 0.25, 0.25, 0]], "relaxed_in": "r²SCAN", "starting_structure": "a calculated one from the Alexandria database"}, "ground_state": {"method": "r²SCAN", "program": "our DFT code", "energy_above_hull_meV_per_atom": 68, "magnetic_order": "ferromagnetic"}, "run_times": {"this_property": ["Our DFT code, r²SCAN single point with Bader charges (14 atoms, 288 k-points, spin-polarised): 51 s on 16 vCPUs (AMD EPYC)."]}}